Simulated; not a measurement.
{"formula": "YbCuPb", "space_group": "P6_3/mmc", "property": "surface energy and work function", "of": {"face": "(0 0 0 1)", "termination": "half a plane of Yb, with CuPb at 1.83 Å beneath it as cut"}, "method": {"name": "r²SCAN on a slab", "program": "dft", "known_error": "In our r²SCAN tests, work functions were 0.2 eV too low on average and up to 0.7 (37 faces of 16 crystals), and five elements' mean surface energies within 21% of measurement; compounds' are untested."}, "notes": ["The surface stress is rough: in our test on one face of a metal, it went from 0.8 to 1.9 N/m with the mesh and the thickness.", "The cut leaves half of one plane on each side, and a face that ends in a whole plane can have very different values.", "The cut breaks 16.2 Yb–Cu (3.23 Å), 16.2 Yb–Pb (3.23 Å) and 5.4 Yb–Yb (3.65 Å) bonds per nm², for the two new faces together.", "The slab is bare and stoichiometric. A learned potential (PET-OMat) chose its cut and starting positions, from which r²SCAN relaxed it, with its middle held. A reconstruction may have been missed, and no other thickness was tried.", "The values leave out spin–orbit coupling.", "The remaining notes are on the crystal's structure and ground state.", "A real form can lie above another if it is made at high pressure or temperature. DFT can also misrank two forms, as r²SCAN puts rutile above anatase, and hcp Co above bcc.", "r²SCAN binds trivalent Yb too weakly, by about 0.6 eV for each Yb atom beyond its usual error, and divalent YbCl₂ by 0.4, in our tests against measurement. It also puts Yb's filled 4f levels too high, which narrows the gap of a compound of divalent Yb or closes it."], "caution": "Some of these results are doubtful; see the notes after them.", "values": {"surface_energy_J_per_m2": null, "work_function_eV": 2.66, "tensile_surface_stress_averaged_over_directions_N_per_m": 0.1, "outer_atoms_move_out_from_slab_middle_A": {"Yb": -0.29}}, "structure": {"cell": {"a": 4.621, "c": 7.306}, "sites": [["Yb", "2a", 0, 0, 0], ["Cu", "2c", "1/3", "2/3", 0.25], ["Pb", "2d", "1/3", "2/3", 0.75]], "relaxed_in": "r²SCAN", "starting_structure": "a calculated one from the Materials Project", "slab": {"atoms": 24, "thickness_A": 14.6, "surface_cell": {"a": 4.62, "b": 8.0, "gamma": 90.0}}}, "ground_state": {"method": "r²SCAN", "program": "dft", "energy_above_hull_meV_per_atom": 51, "magnetic_order": "none"}, "notes_on_the_results": {"notes": ["Relaxed in a learned potential, the crystal would itself distort in this face's cell. That may have lowered the surface energy by up to 0.18 J/m², so it isn't given as a value. The slab's free planes may have distorted too, so its other values are less sure.", "The remaining notes are on the crystal's structure and ground state.", "Another structure of this formula, one built by analogy with a form of LuCuPb, in space group P6_3mc, lies 10 meV per atom below the crystal.", "Spin–orbit coupling takes the ground state's density of states at the Fermi level from 0.80 to 1.82 per eV per atom. So large a change may come from a sharp peak, and is then unreliable."]}, "run_times": {"this_property": ["The learned potential PET-OMat, first guess at the structure, which DFT may not use (6 atoms): 9 s on 4 vCPUs (AMD EPYC).", "The learned potential PET-OMat, screening and relaxations of candidate slabs, 3 runs (at most 112 atoms): from 30 s (1 face) to 3.9 min (13 faces) on 16 vCPUs, summing to 5.7 min.", "r²SCAN relaxation in a fixed cell, 4 runs (cell with vacuum): from 27 s (24 atoms, 40 k-points, 4 steps) to 87 s (30 atoms, 32 k-points, 9 steps) on 16 vCPUs, summing to 3.6 min.", "r²SCAN single point, 5 runs: from 18 s (12 atoms, 756 k-points) to 46 s (24 atoms, 96 k-points, cell with vacuum) on 16 vCPUs, summing to 3.0 min.", "r²SCAN single point, 2 runs (6 atoms): 62 s (1,632 k-points) and 93 s (1,500 k-points) on 4 vCPUs (Intel Xeon).", "Together these used 3.5 vCPU-hours.", "These runs were for 4 cuts of its faces together."]}}